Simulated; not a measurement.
{"material": "amorphous Be₀.₉Si₀.₁O₁.₁ on GaN", "family": "amorphous insulators on GaN and silicon carbide", "design": {"channel": "GaN", "host": "Be", "guest": "Si", "share": 0.1, "nitrogen": 0}, "what": "one periodic stack of amorphous Be₀.₉Si₀.₁O₁.₁ and GaN(0001), with two interfaces", "formula": "Be66Ga120H18N120O89Si7", "method": "Quenched from the melt with the learned potential PET-MAD, and partly relaxed in r²SCAN with the channel's inner planes held. The barriers use this stack's line-up, HSE06 edges for the channel, and dielectric-dependent PBE0 edges for the vibrating glass. The channel is two mirrored halves, whose backs are capped with hydrogen and face each other across a gap.", "check_against_measurements": {"summary": "Barriers for holes were compared with 18 photoemission values from three groups, mostly of simple oxides on GaN. A change of insulator within one group's values was 0.63 eV off, against 1.03 eV for predicting no change, but among the metal oxides alone it was hardly better than predicting no change. Barriers for electrons failed the same check (1.6 eV off, no better than no change), and oxynitrides, the interface's own dipole and the other properties are unchecked.", "properties": {"barrier for holes": {"bar": "missed, with an error in a change of 0.63 eV, where 0.5 was allowed and predicting no change gives 1.03", "least_change_taken_as_resolved": "0.65 eV"}}, "failed": {"barrier for electrons": "an error in a change of 1.63 eV, against a bar of 0.50 and 1.60 for predicting no change"}}, "known_limit": "Against 12 measured cases on GaN and SiC, ten of this method's conduction edges were within about 0.8 eV, as often high as low. MgO's was about 3 eV too low, and that of an oxide of Al and Ti 1.5 eV too high. So a change in the barrier for electrons between insulators was no better than predicting none.", "caveats": ["By our own rule, a cell is partly crystallised if its cations' strongest Bragg peak is over half a perfect crystal's. Glassy ones have 0.15 to 0.4 of it, and some lie between.", "The hybrid's gaps of these glasses can miss those of real films by about 2 eV either way. Silica's is 9.9 eV against a measured 8.9 (Afanas'ev and Stesmans, 2000), and MgO's barriers on GaN are 2.3 eV for holes and 0.1 for electrons, against a measured 1.2 and 2.8 (Supardan and colleagues, 2019)."], "quench_ps": 14.1, "partly_crystallised": false, "strongest_bragg_peak_of_the_cations": 0.164, "barriers_ev": {"electrons": 3.721, "holes": 1.608}, "r2scan_gap_at_one_k_point_ev": 1.793, "largest_force_left_ev_angstrom": 0.109, "structure_from_learned_potential": {"lattice_angstrom": [[9.567, 5.524, 0.0], [-9.567, 5.524, 0.0], [0.0, 0.0, 45.8]], "sites_fractional": [["Ga", 0.0043, 0.4958, 0.6134], ["Ga", 0.1559, 0.8209, 0.6143], ["Ga", 0.0051, 0.0079, 0.6113], ["Ga", 0.1765, 0.3372, 0.6109], ["Ga", 0.3336, 0.6726, 0.6134], ["Ga", 0.339, 0.1663, 0.6146], ["Ga", 0.5054, 0.5095, 0.6088], ["Ga", 0.6716, 0.8357, 0.6101], ["Ga", 0.5, 0.9987, 0.6105], ["Ga", 0.6704, 0.3345, 0.6137], ["Ga", 0.8321, 0.6687, 0.6118], ["Ga", 0.8294, 0.1636, 0.6127], ["N", 0.1649, 0.6632, 0.5978], ["N", 0.3263, 0.9928, 0.5996], ["N", 0.175, 0.1679, 0.5984], ["N", 0.3346, 0.5076, 0.5976], ["N", 0.5029, 0.8327, 0.5984], ["N", 0.5035, 0.3363, 0.5993], ["N", 0.6719, 0.6717, 0.596], ["N", 0.837, 0.0034, 0.5974], ["N", 0.6673, 0.1676, 0.5979], ["N", 0.8375, 0.5006, 0.6001], ["N", 0.9999, 0.8377, 0.5992], ["N", 0.0012, 0.3271, 0.5992], ["Ga", 0.1665, 0.6664, 0.5559], ["Ga", 0.3312, 0.9986, 0.5567], ["Ga", 0.1683, 0.1665, 0.5558], ["Ga", 0.333, 0.5016, 0.5554], ["Ga", 0.4998, 0.8325, 0.5557], ["Ga", 0.5003, 0.3327, 0.5563], ["Ga", 0.6679, 0.6676, 0.5545], ["Ga", 0.8341, 0.0009, 0.5553], ["Ga", 0.6671, 0.1671, 0.5557], ["Ga", 0.834, 0.4997, 0.5566], ["Ga", 0.0006, 0.834, 0.5562], ["Ga", 0.9998, 0.3324, 0.5562], ["N", 0.0, 0.5, 0.5419], ["N", 0.1667, 0.8333, 0.5419], ["N", 0.0, 0.0, 0.5419], ["N", 0.1667, 0.3333, 0.5419], ["N", 0.3333, 0.6667, 0.5419], ["N", 0.3333, 0.1667, 0.5419], ["N", 0.5, 0.5, 0.5419], ["N", 0.6667, 0.8333, 0.5419], ["N", 0.5, 0.0, 0.5419], ["N", 0.6667, 0.3333, 0.5419], ["N", 0.8333, 0.6667, 0.5419], ["N", 0.8333, 0.1667, 0.5419], ["Ga", 0.0, 0.5, 0.4992], ["Ga", 0.1667, 0.8333, 0.4992], ["Ga", 0.0, 0.0, 0.4992], ["Ga", 0.1667, 0.3333, 0.4992], ["Ga", 0.3333, 0.6667, 0.4992], ["Ga", 0.3333, 0.1667, 0.4992], ["Ga", 0.5, 0.5, 0.4992], ["Ga", 0.6667, 0.8333, 0.4992], ["Ga", 0.5, 0.0, 0.4992], ["Ga", 0.6667, 0.3333, 0.4992], ["Ga", 0.8333, 0.6667, 0.4992], ["Ga", 0.8333, 0.1667, 0.4992], ["N", 0.1667, 0.6667, 0.4852], ["N", 0.3333, 1.0, 0.4852], ["N", 0.1667, 0.1667, 0.4852], ["N", 0.3333, 0.5, 0.4852], ["N", 0.5, 0.8333, 0.4852], ["N", 0.5, 0.3333, 0.4852], ["N", 0.6667, 0.6667, 0.4852], ["N", 0.8333, 1.0, 0.4852], ["N", 0.6667, 0.1667, 0.4852], ["N", 0.8333, 0.5, 0.4852], ["N", 0.0, 0.8333, 0.4852], ["N", 1.0, 0.3333, 0.4852], ["Ga", 0.1667, 0.6667, 0.4425], ["Ga", 0.3333, 1.0, 0.4425], ["Ga", 0.1667, 0.1667, 0.4425], ["Ga", 0.3333, 0.5, 0.4425], ["Ga", 0.5, 0.8333, 0.4425], ["Ga", 0.5, 0.3333, 0.4425], ["Ga", 0.6667, 0.6667, 0.4425], ["Ga", 0.8333, 1.0, 0.4425], ["Ga", 0.6667, 0.1667, 0.4425], ["Ga", 0.8333, 0.5, 0.4425], ["Ga", 0.0, 0.8333, 0.4425], ["Ga", 1.0, 0.3333, 0.4425], ["N", 0.0, 0.5, 0.4285], ["N", 0.1667, 0.8333, 0.4285], ["N", 0.0, 0.0, 0.4285], ["N", 0.1667, 0.3333, 0.4285], ["N", 0.3333, 0.6667, 0.4285], ["N", 0.3333, 0.1667, 0.4285], ["N", 0.5, 0.5, 0.4285], ["N", 0.6667, 0.8333, 0.4285], ["N", 0.5, 0.0, 0.4285], ["N", 0.6667, 0.3333, 0.4285], ["N", 0.8333, 0.6667, 0.4285], ["N", 0.8333, 0.1667, 0.4285], ["Ga", 0.0, 0.5, 0.3858], ["Ga", 0.1667, 0.8333, 0.3858], ["Ga", 0.0, 0.0, 0.3858], ["Ga", 0.1667, 0.3333, 0.3858], ["Ga", 0.3333, 0.6667, 0.3858], ["Ga", 0.3333, 0.1667, 0.3858], ["Ga", 0.5, 0.5, 0.3858], ["Ga", 0.6667, 0.8333, 0.3858], ["Ga", 0.5, 0.0, 0.3858], ["Ga", 0.6667, 0.3333, 0.3858], ["Ga", 0.8333, 0.6667, 0.3858], ["Ga", 0.8333, 0.1667, 0.3858], ["N", 0.1667, 0.6667, 0.3718], ["N", 0.3333, 1.0, 0.3718], ["N", 0.1667, 0.1667, 0.3718], ["N", 0.3333, 0.5, 0.3718], ["N", 0.5, 0.8333, 0.3718], ["N", 0.5, 0.3333, 0.3718], ["N", 0.6667, 0.6667, 0.3718], ["N", 0.8333, 1.0, 0.3718], ["N", 0.6667, 0.1667, 0.3718], ["N", 0.8333, 0.5, 0.3718], ["N", 0.0, 0.8333, 0.3718], ["N", 1.0, 0.3333, 0.3718], ["H", 0.3333, 1.0, 0.3495], ["H", 0.1667, 0.1667, 0.3495], ["H", 0.3333, 0.5, 0.3495], ["H", 0.5, 0.8333, 0.3495], ["H", 0.6667, 0.6667, 0.3495], ["H", 0.6667, 0.1667, 0.3495], ["H", 0.8333, 0.5, 0.3495], ["H", 0.0, 0.8333, 0.3495], ["H", 1.0, 0.3333, 0.3495], ["Ga", 0.9997, 0.5022, 0.0032], ["Ga", 0.1617, 0.8295, 0.0018], ["Ga", 0.0035, 0.0091, 0.9976], ["Ga", 0.1625, 0.3347, 0.0041], ["Ga", 0.3303, 0.6696, 0.0022], ["Ga", 0.3304, 0.1602, 0.0006], ["Ga", 0.496, 0.502, 0.9996], ["Ga", 0.6774, 0.8459, 0.9998], ["Ga", 0.4952, 0.9991, 0.0], ["Ga", 0.6734, 0.3341, 0.9998], ["Ga", 0.8292, 0.6631, 0.9989], ["Ga", 0.8358, 0.1697, 0.002], ["N", 0.167, 0.6683, 0.0167], ["N", 0.3299, 0.9964, 0.0153], ["N", 0.1694, 0.1697, 0.0144], ["N", 0.3334, 0.5027, 0.0151], ["N", 0.5028, 0.8353, 0.0128], ["N", 0.5008, 0.3339, 0.0112], ["N", 0.663, 0.6694, 0.0126], ["N", 0.8413, 0.0071, 0.0153], ["N", 0.6639, 0.1633, 0.0141], ["N", 0.8327, 0.5026, 0.0154], ["N", 0.9948, 0.8367, 0.0122], ["N", 0.9975, 0.3344, 0.0167], ["Ga", 0.1668, 0.6669, 0.0581], ["Ga", 0.3331, 0.9992, 0.0573], ["Ga", 0.1664, 0.1658, 0.0569], ["Ga", 0.334, 0.5007, 0.0574], ["Ga", 0.5011, 0.8341, 0.0563], ["Ga", 0.5003, 0.3335, 0.0558], ["Ga", 0.6664, 0.6673, 0.056], ["Ga", 0.8351, 0.001, 0.0571], ["Ga", 0.6663, 0.1662, 0.0567], ["Ga", 0.8332, 0.5007, 0.0572], ["Ga", 0.9986, 0.834, 0.0558], ["Ga", 0.9993, 0.3333, 0.0582], ["N", 0.0, 0.5, 0.0707], ["N", 0.1667, 0.8333, 0.0707], ["N", 0.0, 0.0, 0.0707], ["N", 0.1667, 0.3333, 0.0707], ["N", 0.3333, 0.6667, 0.0707], ["N", 0.3333, 0.1667, 0.0707], ["N", 0.5, 0.5, 0.0707], ["N", 0.6667, 0.8333, 0.0707], ["N", 0.5, 0.0, 0.0707], ["N", 0.6667, 0.3333, 0.0707], ["N", 0.8333, 0.6667, 0.0707], ["N", 0.8333, 0.1667, 0.0707], ["Ga", 0.0, 0.5, 0.1134], ["Ga", 0.1667, 0.8333, 0.1134], ["Ga", 0.0, 0.0, 0.1134], ["Ga", 0.1667, 0.3333, 0.1134], ["Ga", 0.3333, 0.6667, 0.1134], ["Ga", 0.3333, 0.1667, 0.1134], ["Ga", 0.5, 0.5, 0.1134], ["Ga", 0.6667, 0.8333, 0.1134], ["Ga", 0.5, 0.0, 0.1134], ["Ga", 0.6667, 0.3333, 0.1134], ["Ga", 0.8333, 0.6667, 0.1134], ["Ga", 0.8333, 0.1667, 0.1134], ["N", 0.1667, 0.6667, 0.1274], ["N", 0.3333, 1.0, 0.1274], ["N", 0.1667, 0.1667, 0.1274], ["N", 0.3333, 0.5, 0.1274], ["N", 0.5, 0.8333, 0.1274], ["N", 0.5, 0.3333, 0.1274], ["N", 0.6667, 0.6667, 0.1274], ["N", 0.8333, 1.0, 0.1274], ["N", 0.6667, 0.1667, 0.1274], ["N", 0.8333, 0.5, 0.1274], ["N", 0.0, 0.8333, 0.1274], ["N", 1.0, 0.3333, 0.1274], ["Ga", 0.1667, 0.6667, 0.1701], ["Ga", 0.3333, 1.0, 0.1701], ["Ga", 0.1667, 0.1667, 0.1701], ["Ga", 0.3333, 0.5, 0.1701], ["Ga", 0.5, 0.8333, 0.1701], ["Ga", 0.5, 0.3333, 0.1701], ["Ga", 0.6667, 0.6667, 0.1701], ["Ga", 0.8333, 1.0, 0.1701], ["Ga", 0.6667, 0.1667, 0.1701], ["Ga", 0.8333, 0.5, 0.1701], ["Ga", 0.0, 0.8333, 0.1701], ["Ga", 1.0, 0.3333, 0.1701], ["N", 0.0, 0.5, 0.1841], ["N", 0.1667, 0.8333, 0.1841], ["N", 0.0, 0.0, 0.1841], ["N", 0.1667, 0.3333, 0.1841], ["N", 0.3333, 0.6667, 0.1841], ["N", 0.3333, 0.1667, 0.1841], ["N", 0.5, 0.5, 0.1841], ["N", 0.6667, 0.8333, 0.1841], ["N", 0.5, 0.0, 0.1841], ["N", 0.6667, 0.3333, 0.1841], ["N", 0.8333, 0.6667, 0.1841], ["N", 0.8333, 0.1667, 0.1841], ["Ga", 0.0, 0.5, 0.2268], ["Ga", 0.1667, 0.8333, 0.2268], ["Ga", 0.0, 0.0, 0.2268], ["Ga", 0.1667, 0.3333, 0.2268], ["Ga", 0.3333, 0.6667, 0.2268], ["Ga", 0.3333, 0.1667, 0.2268], ["Ga", 0.5, 0.5, 0.2268], ["Ga", 0.6667, 0.8333, 0.2268], ["Ga", 0.5, 0.0, 0.2268], ["Ga", 0.6667, 0.3333, 0.2268], ["Ga", 0.8333, 0.6667, 0.2268], ["Ga", 0.8333, 0.1667, 0.2268], ["N", 0.1667, 0.6667, 0.2408], ["N", 0.3333, 1.0, 0.2408], ["N", 0.1667, 0.1667, 0.2408], ["N", 0.3333, 0.5, 0.2408], ["N", 0.5, 0.8333, 0.2408], ["N", 0.5, 0.3333, 0.2408], ["N", 0.6667, 0.6667, 0.2408], ["N", 0.8333, 1.0, 0.2408], ["N", 0.6667, 0.1667, 0.2408], ["N", 0.8333, 0.5, 0.2408], ["N", 0.0, 0.8333, 0.2408], ["N", 1.0, 0.3333, 0.2408], ["H", 0.3333, 1.0, 0.2631], ["H", 0.1667, 0.1667, 0.2631], ["H", 0.3333, 0.5, 0.2631], ["H", 0.5, 0.8333, 0.2631], ["H", 0.6667, 0.6667, 0.2631], ["H", 0.6667, 0.1667, 0.2631], ["H", 0.8333, 0.5, 0.2631], ["H", 0.0, 0.8333, 0.2631], ["H", 1.0, 0.3333, 0.2631], ["O", 0.8472, 0.9072, 0.7619], ["O", 0.0712, 0.4664, 0.8724], ["O", 0.2183, 0.1771, 0.8149], ["Be", 0.3923, 0.2179, 0.6854], ["O", 0.1418, 0.6223, 0.7], ["Be", 0.386, 0.4314, 0.6607], ["O", 0.215, 0.6455, 0.8317], ["Be", 0.9681, 0.0844, 0.878], ["O", 0.2567, 0.4865, 0.9147], ["Be", 0.1577, 0.4979, 0.846], ["Be", 0.956, 0.8544, 0.7596], ["O", 0.8205, 0.5082, 0.9123], ["O", 0.7369, 0.911, 0.9621], ["Be", 0.6936, 0.1427, 0.7868], ["O", 0.818, 0.1335, 0.6538], ["Be", 0.753, 0.5817, 0.7677], ["O", 0.9789, 0.811, 0.9234], ["O", 0.4289, 0.3841, 0.6881], ["O", 0.2346, 0.3313, 0.6492], ["Be", 0.6064, 0.3421, 0.8393], ["O", 0.3525, 0.4396, 0.7886], ["O", 0.4637, 0.9957, 0.9603], ["O", 0.8308, 0.9544, 0.6985], ["Be", 0.1858, 0.0215, 0.8137], ["O", 0.9023, 0.7022, 0.7667], ["O", 0.2143, 0.8451, 0.8622], ["O", 0.6203, 0.5538, 0.7821], ["Si", 0.7375, 0.8916, 0.7881], ["O", 0.3565, 0.0217, 0.7431], ["Be", 0.1056, 0.5069, 0.9048], ["Be", 0.976, 0.3166, 0.8859], ["O", 0.7662, 0.053, 0.7888], ["O", 0.0211, 0.4981, 0.9642], ["Be", 0.149, 0.639, 0.6634], ["O", 0.5219, 0.6151, 0.832], ["Be", 0.3817, 0.3059, 0.8024], ["Be", 0.5201, 0.592, 0.7972], ["O", 0.9866, 0.3638, 0.9186], ["Be", 0.9587, 0.6141, 0.8987], ["O", 0.3753, 0.4176, 0.8751], ["O", 0.0257, 0.0671, 0.9575], ["O", 0.6627, 0.1215, 0.9227], ["Be", 0.9679, 0.3478, 0.6748], ["Be", 0.4439, 0.3779, 0.9346], ["O", 0.9588, 0.7062, 0.8727], ["Be", 0.4311, 0.123, 0.7716], ["O", 0.0407, 0.2708, 0.6886], ["O", 0.3744, 0.8848, 0.6982], ["O", 0.9168, 0.6462, 0.6985], ["O", 0.2866, 0.1025, 0.9615], ["O", 0.2846, 0.2694, 0.9241], ["O", 0.0898, 0.2369, 0.8872], ["Be", 0.7492, 0.2305, 0.9462], ["Be", 0.294, 0.7406, 0.7129], ["O", 0.7043, 0.4326, 0.7527], ["Be", 0.7444, 0.2858, 0.859], ["Be", 0.9952, 0.6346, 0.7705], ["O", 0.4645, 0.444, 0.7373], ["Be", 0.001, 0.3536, 0.9512], ["Be", 0.6704, 0.4099, 0.8996], ["Be", 0.0668, 0.8061, 0.8503], ["O", 0.2732, 0.1576, 0.7092], ["O", 0.139, 0.7781, 0.9635], ["O", 0.6618, 0.2927, 0.6528], ["Be", 0.2467, 0.8074, 0.8965], ["O", 0.9117, 0.9154, 0.8747], ["O", 0.6427, 0.8894, 0.7309], ["O", 0.1878, 0.5373, 0.7818], ["O", 0.8227, 0.2202, 0.874], ["Be", 0.4591, 0.4674, 0.8464], ["O", 0.6276, 0.6663, 0.6971], ["Be", 0.8262, 0.7244, 0.9349], ["Be", 0.1053, 0.218, 0.6662], ["O", 0.5128, 0.5611, 0.6473], ["Be", 0.1191, 0.8333, 0.9339], ["Be", 0.057, 0.2573, 0.7228], ["O", 0.8434, 0.0398, 0.9088], ["O", 0.7715, 0.852, 0.8208], ["O", 0.0028, 0.0581, 0.6525], ["Be", 0.5114, 0.8042, 0.8908], ["Be", 0.429, 0.9878, 0.806], ["Be", 0.876, 0.0529, 0.9455], ["Be", 0.5515, 0.9801, 0.9353], ["O", 0.1542, 0.3599, 0.9636], ["O", 0.167, 0.7409, 0.7726], ["O", 0.2115, 0.3389, 0.734], ["Be", 0.9093, 0.1951, 0.7722], ["O", 0.9195, 0.1612, 0.7395], ["Be", 0.1263, 0.6097, 0.8012], ["Be", 0.5163, 0.1459, 0.6609], ["Be", 0.7678, 0.8745, 0.8922], ["O", 0.4855, 0.3604, 0.8297], ["O", 0.8654, 0.3817, 0.6955], ["Be", 0.2185, 0.9036, 0.7677], ["Be", 0.5533, 0.4084, 0.7626], ["O", 0.0511, 0.9056, 0.8288], ["Be", 0.9254, 0.9321, 0.8382], ["Be", 0.6568, 0.8228, 0.9354], ["Be", 0.9377, 0.697, 0.6673], ["O", 0.6408, 0.3287, 0.8718], ["Si", 0.2486, 0.345, 0.8965], ["O", 0.5377, 0.1764, 0.6969], ["O", 0.4374, 0.2626, 0.7754], ["Be", 0.3349, 0.4204, 0.7552], ["O", 0.1765, 0.3847, 0.8311], ["Si", 0.2902, 0.4978, 0.9498], ["O", 0.7221, 0.3385, 0.9616], ["O", 0.2654, 0.925, 0.9188], ["Be", 0.9457, 0.8143, 0.8908], ["Si", 0.9722, 0.547, 0.7092], ["O", 0.0812, 0.7379, 0.6512], ["Be", 0.6638, 0.6731, 0.6626], ["Si", 0.3166, 0.7926, 0.8484], ["Si", 0.0971, 0.2186, 0.8212], ["O", 0.1132, 0.9487, 0.7534], ["O", 0.9638, 0.5167, 0.7439], ["O", 0.6347, 0.8266, 0.8718], ["O", 0.7297, 0.3176, 0.8263], ["O", 0.8211, 0.2889, 0.7764], ["O", 0.7286, 0.7598, 0.9177], ["Be", 0.2023, 0.4214, 0.7949], ["O", 0.38, 0.1614, 0.6536], ["Be", 0.436, 0.0295, 0.7138], ["O", 0.0424, 0.4766, 0.6522], ["Be", 0.3433, 0.0106, 0.946], ["O", 0.5728, 0.7714, 0.7815], ["Be", 0.3989, 0.8667, 0.6661], ["O", 0.541, 0.0877, 0.7853], ["O", 0.0502, 0.2526, 0.7901], ["Be", 0.6831, 0.8166, 0.7076], ["O", 0.4304, 0.4857, 0.9581], ["Be", 0.1309, 0.6415, 0.9506], ["Be", 0.8163, 0.3938, 0.7539], ["O", 0.9643, 0.5439, 0.8012], ["O", 0.4428, 0.9003, 0.8291], ["Si", 0.8389, 0.0032, 0.6647], ["O", 0.2979, 0.6405, 0.9613], ["O", 0.1167, 0.6543, 0.914], ["O", 0.3638, 0.7697, 0.8811], ["O", 0.7832, 0.6184, 0.9605], ["Be", 0.766, 0.122, 0.9003], ["Be", 0.5295, 0.5164, 0.7081], ["O", 0.9766, 0.1008, 0.8413], ["O", 0.7145, 0.853, 0.6505], ["O", 0.5391, 0.8433, 0.9235], ["Be", 0.6335, 0.7608, 0.8418], ["Be", 0.8458, 0.393, 0.804], ["Be", 0.2461, 0.6618, 0.7626], ["Be", 0.1833, 0.142, 0.9461], ["Be", 0.7354, 0.4709, 0.9428], ["Be", 0.2328, 0.0499, 0.7335], ["O", 0.865, 0.1962, 0.9612], ["O", 0.5807, 0.4017, 0.9263], ["O", 0.2934, 0.9931, 0.7974], ["O", 0.3639, 0.7185, 0.7404], ["Be", 0.8186, 0.002, 0.7332], ["O", 0.3129, 0.7165, 0.6522], ["Be", 0.3234, 0.315, 0.7173], ["O", 0.4988, 0.0013, 0.6503], ["Be", 0.5208, 0.7936, 0.7506], ["Be", 0.7007, 0.2967, 0.6849], ["O", 0.8043, 0.6739, 0.6514]]}, "structure_after_r2scan": {"lattice_angstrom": [[9.567, 5.524, 0.0], [-9.567, 5.524, 0.0], [0.0, 0.0, 45.8]], "sites_fractional": [["Ga", 0.0035, 0.4933, 0.6132], ["Ga", 0.1547, 0.8183, 0.6143], ["Ga", 0.0042, 0.0055, 0.6112], ["Ga", 0.1753, 0.3347, 0.6108], ["Ga", 0.3327, 0.6702, 0.6132], ["Ga", 0.338, 0.1635, 0.6145], ["Ga", 0.5043, 0.507, 0.6087], ["Ga", 0.6707, 0.8334, 0.6102], ["Ga", 0.4991, 0.9961, 0.6104], ["Ga", 0.669, 0.3314, 0.6137], ["Ga", 0.8314, 0.6664, 0.6118], ["Ga", 0.8283, 0.1606, 0.6127], ["N", 0.1642, 0.6611, 0.5976], ["N", 0.3256, 0.9903, 0.5995], ["N", 0.1739, 0.1656, 0.5982], ["N", 0.3336, 0.5052, 0.5976], ["N", 0.5023, 0.8306, 0.5982], ["N", 0.5027, 0.3342, 0.5992], ["N", 0.671, 0.6697, 0.596], ["N", 0.8363, 0.0009, 0.5973], ["N", 0.6666, 0.1651, 0.5978], ["N", 0.8364, 0.4983, 0.6001], ["N", 0.999, 0.8354, 0.5991], ["N", 0.0, 0.3244, 0.599], ["Ga", 0.1664, 0.6662, 0.5559], ["Ga", 0.331, 0.9982, 0.5567], ["Ga", 0.1682, 0.1663, 0.5559], ["Ga", 0.3328, 0.5015, 0.5554], ["Ga", 0.4998, 0.8324, 0.5557], ["Ga", 0.5003, 0.3325, 0.5564], ["Ga", 0.6678, 0.6675, 0.5546], ["Ga", 0.834, 0.0007, 0.5554], ["Ga", 0.6671, 0.1669, 0.5557], ["Ga", 0.8338, 0.4994, 0.5567], ["Ga", 0.0005, 0.8339, 0.5563], ["Ga", 0.9997, 0.3321, 0.5563], ["N", 0.0, 0.5, 0.5419], ["N", 0.1667, 0.8333, 0.5419], ["N", 0.0, 0.0, 0.5419], ["N", 0.1667, 0.3333, 0.5419], ["N", 0.3333, 0.6667, 0.5419], ["N", 0.3333, 0.1667, 0.5419], ["N", 0.5, 0.5, 0.5419], ["N", 0.6667, 0.8333, 0.5419], ["N", 0.5, 0.0, 0.5419], ["N", 0.6667, 0.3333, 0.5419], ["N", 0.8333, 0.6667, 0.5419], ["N", 0.8333, 0.1667, 0.5419], ["Ga", 0.0, 0.5, 0.4992], ["Ga", 0.1667, 0.8333, 0.4992], ["Ga", 0.0, 0.0, 0.4992], ["Ga", 0.1667, 0.3333, 0.4992], ["Ga", 0.3333, 0.6667, 0.4992], ["Ga", 0.3333, 0.1667, 0.4992], ["Ga", 0.5, 0.5, 0.4992], ["Ga", 0.6667, 0.8333, 0.4992], ["Ga", 0.5, 0.0, 0.4992], ["Ga", 0.6667, 0.3333, 0.4992], ["Ga", 0.8333, 0.6667, 0.4992], ["Ga", 0.8333, 0.1667, 0.4992], ["N", 0.1667, 0.6667, 0.4852], ["N", 0.3333, 1.0, 0.4852], ["N", 0.1667, 0.1667, 0.4852], ["N", 0.3333, 0.5, 0.4852], ["N", 0.5, 0.8333, 0.4852], ["N", 0.5, 0.3333, 0.4852], ["N", 0.6667, 0.6667, 0.4852], ["N", 0.8333, 1.0, 0.4852], ["N", 0.6667, 0.1667, 0.4852], ["N", 0.8333, 0.5, 0.4852], ["N", 0.0, 0.8333, 0.4852], ["N", 1.0, 0.3333, 0.4852], ["Ga", 0.1667, 0.6667, 0.4425], ["Ga", 0.3333, 1.0, 0.4425], ["Ga", 0.1667, 0.1667, 0.4425], ["Ga", 0.3333, 0.5, 0.4425], ["Ga", 0.5, 0.8333, 0.4425], ["Ga", 0.5, 0.3333, 0.4425], ["Ga", 0.6667, 0.6667, 0.4425], ["Ga", 0.8333, 1.0, 0.4425], ["Ga", 0.6667, 0.1667, 0.4425], ["Ga", 0.8333, 0.5, 0.4425], ["Ga", 0.0, 0.8333, 0.4425], ["Ga", 1.0, 0.3333, 0.4425], ["N", 0.0, 0.5, 0.4285], ["N", 0.1667, 0.8333, 0.4285], ["N", 0.0, 0.0, 0.4285], ["N", 0.1667, 0.3333, 0.4285], ["N", 0.3333, 0.6667, 0.4285], ["N", 0.3333, 0.1667, 0.4285], ["N", 0.5, 0.5, 0.4285], ["N", 0.6667, 0.8333, 0.4285], ["N", 0.5, 0.0, 0.4285], ["N", 0.6667, 0.3333, 0.4285], ["N", 0.8333, 0.6667, 0.4285], ["N", 0.8333, 0.1667, 0.4285], ["Ga", 0.0, 0.5, 0.3858], ["Ga", 0.1667, 0.8333, 0.3858], ["Ga", 0.0, 0.0, 0.3858], ["Ga", 0.1667, 0.3333, 0.3858], ["Ga", 0.3333, 0.6667, 0.3858], ["Ga", 0.3333, 0.1667, 0.3858], ["Ga", 0.5, 0.5, 0.3858], ["Ga", 0.6667, 0.8333, 0.3858], ["Ga", 0.5, 0.0, 0.3858], ["Ga", 0.6667, 0.3333, 0.3858], ["Ga", 0.8333, 0.6667, 0.3858], ["Ga", 0.8333, 0.1667, 0.3858], ["N", 0.1667, 0.6667, 0.3718], ["N", 0.3333, 1.0, 0.3718], ["N", 0.1667, 0.1667, 0.3718], ["N", 0.3333, 0.5, 0.3718], ["N", 0.5, 0.8333, 0.3718], ["N", 0.5, 0.3333, 0.3718], ["N", 0.6667, 0.6667, 0.3718], ["N", 0.8333, 1.0, 0.3718], ["N", 0.6667, 0.1667, 0.3718], ["N", 0.8333, 0.5, 0.3718], ["N", 0.0, 0.8333, 0.3718], ["N", 1.0, 0.3333, 0.3718], ["H", 0.3333, 1.0, 0.3495], ["H", 0.1667, 0.1667, 0.3495], ["H", 0.3333, 0.5, 0.3495], ["H", 0.5, 0.8333, 0.3495], ["H", 0.6667, 0.6667, 0.3495], ["H", 0.6667, 0.1667, 0.3495], ["H", 0.8333, 0.5, 0.3495], ["H", 0.0, 0.8333, 0.3495], ["H", 1.0, 0.3333, 0.3495], ["Ga", 0.9998, 0.5017, 0.0032], ["Ga", 0.1587, 0.8269, 0.0013], ["Ga", 0.0013, 0.0077, 0.9977], ["Ga", 0.162, 0.3346, 0.004], ["Ga", 0.3318, 0.6683, 0.0019], ["Ga", 0.3289, 0.1594, 0.0004], ["Ga", 0.4938, 0.499, 0.9994], ["Ga", 0.6749, 0.8442, 0.9998], ["Ga", 0.4934, 0.9981, 0.9997], ["Ga", 0.673, 0.3339, 0.9998], ["Ga", 0.8264, 0.6615, 0.9984], ["Ga", 0.8343, 0.1687, 0.0019], ["N", 0.1679, 0.6682, 0.0161], ["N", 0.3274, 0.9946, 0.0148], ["N", 0.1681, 0.169, 0.0142], ["N", 0.3327, 0.501, 0.0154], ["N", 0.5021, 0.8357, 0.0131], ["N", 0.4999, 0.3324, 0.0114], ["N", 0.6608, 0.6675, 0.0125], ["N", 0.8395, 0.0061, 0.0153], ["N", 0.6627, 0.1626, 0.0139], ["N", 0.8328, 0.5028, 0.0153], ["N", 0.9925, 0.8351, 0.0123], ["N", 0.9967, 0.3337, 0.0167], ["Ga", 0.167, 0.6671, 0.0577], ["Ga", 0.3327, 0.9989, 0.057], ["Ga", 0.1663, 0.1659, 0.0568], ["Ga", 0.3339, 0.5006, 0.0575], ["Ga", 0.5009, 0.8342, 0.0562], ["Ga", 0.5002, 0.3334, 0.0558], ["Ga", 0.666, 0.667, 0.0559], ["Ga", 0.835, 0.001, 0.0571], ["Ga", 0.666, 0.1659, 0.0566], ["Ga", 0.8332, 0.5009, 0.0571], ["Ga", 0.9982, 0.8338, 0.0557], ["Ga", 0.9991, 0.3332, 0.0581], ["N", 0.0, 0.5, 0.0707], ["N", 0.1667, 0.8333, 0.0707], ["N", 0.0, 0.0, 0.0707], ["N", 0.1667, 0.3333, 0.0707], ["N", 0.3333, 0.6667, 0.0707], ["N", 0.3333, 0.1667, 0.0707], ["N", 0.5, 0.5, 0.0707], ["N", 0.6667, 0.8333, 0.0707], ["N", 0.5, 0.0, 0.0707], ["N", 0.6667, 0.3333, 0.0707], ["N", 0.8333, 0.6667, 0.0707], ["N", 0.8333, 0.1667, 0.0707], ["Ga", 0.0, 0.5, 0.1134], ["Ga", 0.1667, 0.8333, 0.1134], ["Ga", 0.0, 0.0, 0.1134], ["Ga", 0.1667, 0.3333, 0.1134], ["Ga", 0.3333, 0.6667, 0.1134], ["Ga", 0.3333, 0.1667, 0.1134], ["Ga", 0.5, 0.5, 0.1134], ["Ga", 0.6667, 0.8333, 0.1134], ["Ga", 0.5, 0.0, 0.1134], ["Ga", 0.6667, 0.3333, 0.1134], ["Ga", 0.8333, 0.6667, 0.1134], ["Ga", 0.8333, 0.1667, 0.1134], ["N", 0.1667, 0.6667, 0.1274], ["N", 0.3333, 1.0, 0.1274], ["N", 0.1667, 0.1667, 0.1274], ["N", 0.3333, 0.5, 0.1274], ["N", 0.5, 0.8333, 0.1274], ["N", 0.5, 0.3333, 0.1274], ["N", 0.6667, 0.6667, 0.1274], ["N", 0.8333, 1.0, 0.1274], ["N", 0.6667, 0.1667, 0.1274], ["N", 0.8333, 0.5, 0.1274], ["N", 0.0, 0.8333, 0.1274], ["N", 1.0, 0.3333, 0.1274], ["Ga", 0.1667, 0.6667, 0.1701], ["Ga", 0.3333, 1.0, 0.1701], ["Ga", 0.1667, 0.1667, 0.1701], ["Ga", 0.3333, 0.5, 0.1701], ["Ga", 0.5, 0.8333, 0.1701], ["Ga", 0.5, 0.3333, 0.1701], ["Ga", 0.6667, 0.6667, 0.1701], ["Ga", 0.8333, 1.0, 0.1701], ["Ga", 0.6667, 0.1667, 0.1701], ["Ga", 0.8333, 0.5, 0.1701], ["Ga", 0.0, 0.8333, 0.1701], ["Ga", 1.0, 0.3333, 0.1701], ["N", 0.0, 0.5, 0.1841], ["N", 0.1667, 0.8333, 0.1841], ["N", 0.0, 0.0, 0.1841], ["N", 0.1667, 0.3333, 0.1841], ["N", 0.3333, 0.6667, 0.1841], ["N", 0.3333, 0.1667, 0.1841], ["N", 0.5, 0.5, 0.1841], ["N", 0.6667, 0.8333, 0.1841], ["N", 0.5, 0.0, 0.1841], ["N", 0.6667, 0.3333, 0.1841], ["N", 0.8333, 0.6667, 0.1841], ["N", 0.8333, 0.1667, 0.1841], ["Ga", 0.0, 0.5, 0.2268], ["Ga", 0.1667, 0.8333, 0.2268], ["Ga", 0.0, 0.0, 0.2268], ["Ga", 0.1667, 0.3333, 0.2268], ["Ga", 0.3333, 0.6667, 0.2268], ["Ga", 0.3333, 0.1667, 0.2268], ["Ga", 0.5, 0.5, 0.2268], ["Ga", 0.6667, 0.8333, 0.2268], ["Ga", 0.5, 0.0, 0.2268], ["Ga", 0.6667, 0.3333, 0.2268], ["Ga", 0.8333, 0.6667, 0.2268], ["Ga", 0.8333, 0.1667, 0.2268], ["N", 0.1667, 0.6667, 0.2408], ["N", 0.3333, 1.0, 0.2408], ["N", 0.1667, 0.1667, 0.2408], ["N", 0.3333, 0.5, 0.2408], ["N", 0.5, 0.8333, 0.2408], ["N", 0.5, 0.3333, 0.2408], ["N", 0.6667, 0.6667, 0.2408], ["N", 0.8333, 1.0, 0.2408], ["N", 0.6667, 0.1667, 0.2408], ["N", 0.8333, 0.5, 0.2408], ["N", 0.0, 0.8333, 0.2408], ["N", 1.0, 0.3333, 0.2408], ["H", 0.3333, 1.0, 0.2631], ["H", 0.1667, 0.1667, 0.2631], ["H", 0.3333, 0.5, 0.2631], ["H", 0.5, 0.8333, 0.2631], ["H", 0.6667, 0.6667, 0.2631], ["H", 0.6667, 0.1667, 0.2631], ["H", 0.8333, 0.5, 0.2631], ["H", 0.0, 0.8333, 0.2631], ["H", 1.0, 0.3333, 0.2631], ["O", 0.8428, 0.899, 0.7616], ["O", 0.0686, 0.4605, 0.8724], ["O", 0.2165, 0.1714, 0.8148], ["Be", 0.3867, 0.2128, 0.6848], ["O", 0.139, 0.6163, 0.6996], ["Be", 0.3844, 0.4278, 0.6607], ["O", 0.211, 0.6392, 0.8316], ["Be", 0.9646, 0.0817, 0.8757], ["O", 0.2538, 0.4806, 0.9149], ["Be", 0.154, 0.4915, 0.8458], ["Be", 0.9525, 0.8477, 0.7595], ["O", 0.8109, 0.502, 0.9116], ["O", 0.7308, 0.9062, 0.962], ["Be", 0.6902, 0.1354, 0.7866], ["O", 0.8164, 0.1282, 0.6535], ["Be", 0.7508, 0.5748, 0.7676], ["O", 0.9696, 0.8085, 0.9222], ["O", 0.4265, 0.3789, 0.6879], ["O", 0.2337, 0.3264, 0.6491], ["Be", 0.603, 0.3327, 0.8395], ["O", 0.3507, 0.4332, 0.7885], ["O", 0.4598, 0.9961, 0.9599], ["O", 0.8294, 0.9482, 0.6983], ["Be", 0.1817, 0.015, 0.8136], ["O", 0.8998, 0.6953, 0.7662], ["O", 0.2036, 0.837, 0.8618], ["O", 0.6187, 0.5481, 0.782], ["Si", 0.7323, 0.8839, 0.7876], ["O", 0.3543, 0.0169, 0.7428], ["Be", 0.0964, 0.5019, 0.9046], ["Be", 0.9738, 0.3099, 0.8859], ["O", 0.7623, 0.0455, 0.788], ["O", 0.0192, 0.4956, 0.9641], ["Be", 0.1468, 0.6349, 0.6631], ["O", 0.5184, 0.6084, 0.8319], ["Be", 0.38, 0.2985, 0.8024], ["Be", 0.5173, 0.5838, 0.7972], ["O", 0.9805, 0.359, 0.9187], ["Be", 0.9463, 0.6076, 0.8973], ["O", 0.3649, 0.4089, 0.874], ["O", 0.0205, 0.0622, 0.9576], ["O", 0.6616, 0.1256, 0.9227], ["Be", 0.9705, 0.346, 0.6748], ["Be", 0.4342, 0.3628, 0.9348], ["O", 0.9463, 0.6998, 0.8715], ["Be", 0.4288, 0.1169, 0.7714], ["O", 0.0402, 0.2658, 0.6885], ["O", 0.37, 0.8787, 0.6979], ["O", 0.9139, 0.6389, 0.6981], ["O", 0.2836, 0.1029, 0.9612], ["O", 0.2757, 0.2602, 0.9231], ["O", 0.0816, 0.2319, 0.8868], ["Be", 0.75, 0.2326, 0.9461], ["Be", 0.2907, 0.7344, 0.7126], ["O", 0.7021, 0.4257, 0.7525], ["Be", 0.7406, 0.2759, 0.8589], ["Be", 0.993, 0.6286, 0.7702], ["O", 0.4627, 0.4377, 0.7372], ["Be", 0.0, 0.35, 0.9512], ["Be", 0.6614, 0.3951, 0.8996], ["Be", 0.0569, 0.7984, 0.8493], ["O", 0.269, 0.1509, 0.7086], ["O", 0.1204, 0.7739, 0.9628], ["O", 0.6602, 0.2875, 0.6526], ["Be", 0.2378, 0.8047, 0.8963], ["O", 0.9037, 0.9126, 0.8739], ["O", 0.6391, 0.8837, 0.7303], ["O", 0.1861, 0.532, 0.7814], ["O", 0.8213, 0.2121, 0.8737], ["Be", 0.4552, 0.4605, 0.8462], ["O", 0.6259, 0.6603, 0.6971], ["Be", 0.8172, 0.7216, 0.9344], ["Be", 0.1048, 0.2128, 0.6661], ["O", 0.5116, 0.5565, 0.6472], ["Be", 0.1111, 0.8424, 0.9339], ["Be", 0.0546, 0.2514, 0.7226], ["O", 0.8344, 0.033, 0.9097], ["O", 0.7653, 0.8451, 0.8204], ["O", 0.0013, 0.0533, 0.6524], ["Be", 0.5053, 0.8034, 0.8904], ["Be", 0.4245, 0.9818, 0.8061], ["Be", 0.8699, 0.0471, 0.9454], ["Be", 0.5493, 0.9834, 0.9348], ["O", 0.1514, 0.3579, 0.9636], ["O", 0.1646, 0.7353, 0.7719], ["O", 0.2092, 0.332, 0.7339], ["Be", 0.9064, 0.1879, 0.7717], ["O", 0.9159, 0.1546, 0.7389], ["Be", 0.1235, 0.6025, 0.801], ["Be", 0.5147, 0.1402, 0.661], ["Be", 0.76, 0.8729, 0.8918], ["O", 0.4841, 0.3541, 0.8298], ["O", 0.865, 0.3758, 0.695], ["Be", 0.2142, 0.8973, 0.7675], ["Be", 0.5519, 0.4023, 0.7625], ["O", 0.044, 0.899, 0.8278], ["Be", 0.9184, 0.9256, 0.8371], ["Be", 0.6507, 0.822, 0.9349], ["Be", 0.9365, 0.6933, 0.6673], ["O", 0.6332, 0.313, 0.8721], ["Si", 0.2415, 0.3398, 0.8962], ["O", 0.5379, 0.1687, 0.6967], ["O", 0.435, 0.2564, 0.7751], ["Be", 0.3327, 0.4127, 0.7551], ["O", 0.1698, 0.3781, 0.8302], ["Si", 0.291, 0.494, 0.9499], ["O", 0.7216, 0.3395, 0.9616], ["O", 0.2573, 0.9237, 0.9188], ["Be", 0.9348, 0.8092, 0.8896], ["Si", 0.9696, 0.5403, 0.7091], ["O", 0.0789, 0.7328, 0.6508], ["Be", 0.662, 0.6682, 0.6627], ["Si", 0.3087, 0.7864, 0.8485], ["Si", 0.0949, 0.2129, 0.82], ["O", 0.1095, 0.9426, 0.7529], ["O", 0.9614, 0.5095, 0.7436], ["O", 0.6275, 0.8245, 0.8711], ["O", 0.7288, 0.3128, 0.8265], ["O", 0.8182, 0.2819, 0.7764], ["O", 0.7187, 0.755, 0.9171], ["Be", 0.2018, 0.4175, 0.7945], ["O", 0.3789, 0.1562, 0.6534], ["Be", 0.4348, 0.0237, 0.7137], ["O", 0.0425, 0.4724, 0.6518], ["Be", 0.3412, 0.013, 0.9453], ["O", 0.5681, 0.7648, 0.781], ["Be", 0.3975, 0.8614, 0.666], ["O", 0.5371, 0.0801, 0.7852], ["O", 0.0487, 0.2443, 0.7888], ["Be", 0.681, 0.8107, 0.7075], ["O", 0.4235, 0.4683, 0.9584], ["Be", 0.0922, 0.6352, 0.9482], ["Be", 0.8141, 0.3871, 0.7538], ["O", 0.9622, 0.5374, 0.8009], ["O", 0.4363, 0.8948, 0.8296], ["Si", 0.8372, 0.9983, 0.6648], ["O", 0.3174, 0.6411, 0.9618], ["O", 0.1023, 0.6473, 0.913], ["O", 0.3551, 0.7654, 0.8815], ["O", 0.7772, 0.6155, 0.96], ["Be", 0.7629, 0.1188, 0.9007], ["Be", 0.5283, 0.5103, 0.7081], ["O", 0.9729, 0.0957, 0.84], ["O", 0.7113, 0.8489, 0.6505], ["O", 0.5375, 0.8485, 0.9226], ["Be", 0.6272, 0.7558, 0.8415], ["Be", 0.8437, 0.3868, 0.8039], ["Be", 0.2442, 0.6564, 0.7622], ["Be", 0.1767, 0.1393, 0.946], ["Be", 0.727, 0.4665, 0.9424], ["Be", 0.2299, 0.0437, 0.7331], ["O", 0.8621, 0.1943, 0.9613], ["O", 0.5714, 0.3884, 0.9262], ["O", 0.2886, 0.986, 0.7973], ["O", 0.3609, 0.7111, 0.7398], ["Be", 0.8153, 0.9956, 0.7328], ["O", 0.3107, 0.7121, 0.652], ["Be", 0.3202, 0.308, 0.7173], ["O", 0.4974, 0.9963, 0.6501], ["Be", 0.5173, 0.7874, 0.7501], ["Be", 0.6995, 0.2881, 0.6848], ["O", 0.804, 0.6726, 0.6512]]}, "definitions": "The barrier for holes is the channel's valence edge less the insulator's, and that for electrons is the insulator's conduction edge less the channel's. By our own rule, the glass's valence edge passes over one filled level for every 20 anions, which in oxides usually puts it 0.2 to 0.7 eV under the highest, and with nitrogen can put it further. Its conduction edge passes over up to as many empty levels that are spread over fewer than ten atoms.", "run_times": ["r²SCAN and HSE06 on the channel's crystal (4 atoms): 11 s on 16 vCPUs (Intel Xeon).", "melt, quench and vibrations of the glass with PET-MAD, 6 runs (145 atoms): 2,583 to 5,007 s each on 4 vCPUs (AMD EPYC).", "r²SCAN relaxation of the glass in the DFT code, 6 runs (145 atoms): 66 to 202 s each on 16 vCPUs (AMD EPYC).", "levels of the glass in the DFT code, once with HSE06 and twice with dielectric-dependent PBE0, 6 runs (145 atoms): 202 to 421 s each on 16 vCPUs (AMD EPYC, Intel Xeon).", "melt and quench of the insulator on the channel with PET-MAD, 10 runs (330 atoms): 1,390 to 1,966 s each on 16 vCPUs (AMD EPYC).", "r²SCAN relaxation of the stack in the DFT code, 10 runs (420 atoms): 330 to 718 s each on 16 vCPUs (AMD EPYC, Intel Xeon)."]}